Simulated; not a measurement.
{"formula": "ZnSb2O6", "space_group": "P4_2/mnm", "property": "the gap and the moments in a hybrid functional", "method": {"name": "a hybrid functional, starting from the crystal as relaxed in r²SCAN", "program": "dft", "settings": {"hybrid": "PBE0"}, "run_in": "PBE0", "as_run": ["The DFT code calculated the crystal as relaxed in r²SCAN, with no atom moved, in PBE0, which has 25% exact exchange at every range, with the rest of exchange and correlation from PBE."], "in_general": "Bands and any moments are made self-consistent in the hybrid from the ground state's magnetic order, with atoms held and without spin–orbit coupling. The less a crystal screens, the more exact exchange it needs. In our tests against 125 nonmagnetic solids' measured gaps, HSE06 was mostly nearer where PBE0 gave under 5 eV, which averaged 0.5 too wide. PBE0 was nearer above. Beyond 6.5 eV both fell short. The DFT code gives the levels and the moments, and our own scripts find the band edges among them."}, "notes": ["The DFT code calculated the crystal as relaxed in r²SCAN, with no atom moved, in PBE0, which has 25% exact exchange at every range, with the rest of exchange and correlation from PBE."], "structure": {"cell": {"a": 4.682, "c": 9.294}, "sites": [["Zn", "2a", 0, 0, 0], ["Sb", "4e", 0, 0, 0.3322], ["O", "4f", 0.3111, 0.3111, 0], ["O", "8j", 0.3007, 0.3007, 0.3267]], "relaxed_in": "r²SCAN", "starting_structure": "a measured one from the Crystallography Open Database"}, "values": {"band_gap_by_PBE0_in_eV": 3.49}, "notes_on_the_results": {"notes": ["Band gap (PBE0): 3.49 eV, direct, at Γ. r²SCAN's own gap is 1.65 eV, from a point near k = (0.43, 0, 0) to Γ, and its least direct gap is 1.67 eV. Here k is in the reciprocal axes of the conventional cell."]}, "run_times": {"this_calculation": ["PBE0 single point with band energies (18 atoms, 75 k-points, bands at 6 k-points): 21 s on 16 vCPUs (AMD EPYC)."]}}